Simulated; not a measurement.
{"formula": "SrGe2", "space_group": "P-3m1", "property": "optical response and colour of a metal", "method": {"name": "r²SCAN", "program": "dft", "known_error": "In our tests on 21 metals, its reflectance near 633 nm missed the measured one by 4 percentage points in the median, but by 19 to 28 in copper, TiN and AuAl₂, and in an earlier test by 38 in VN."}, "notes": ["The spectrum is that of independent particles, without local fields or spin–orbit coupling. The free electrons' damping isn't calculated, but taken as 0.1 eV. The transitions between bands are smeared by 0.1 eV, and their lifetimes, which would smooth peaks and dips, are left out.", "A reflectance is a flat surface's at normal incidence, and the colour is that of its mirror reflection in daylight. They and ε are means over polarisations. The film is free-standing and has that mean ε, and the sunlight is AM1.5G. The sphere is far smaller than the wavelength, and a value for a range is a mean over photon energy.", "The lowest plasmon is taken as the first energy at which ε₁ rises through zero with an ε₂ under 2, or under 5 if that zero is sharp. The strongest peak of energy loss can lie far higher. Over 8 eV ε₁ often grazes zero, so the plasmon can be many eV wide, and another zero could have counted. Its energy hasn't been tested against measurement.", "The remaining notes are on the crystal's structure and ground state.", "The measured crystal that matches it was made under high pressure, and may be only metastable at normal pressure."], "structure": {"cell": {"a": 4.124, "c": 5.166}, "sites": [["Sr", "1a", 0, 0, 0], ["Ge", "2d", "1/3", "2/3", 0.4046]], "relaxed_in": "r²SCAN", "starting_structure": "a measured one from the Crystallography Open Database"}, "values": {"unscreened_plasma_energy_of_free_electrons_eV": 1.63, "least_unscreened_plasma_energy_over_polarisations_eV": 1.07, "polarisation_of_plasmon_and_onset": "across c", "lowest_plasmon_eV": 13.06, "interband_onset_eV": null, "reflectance_percent": {"450 nm": 47, "550 nm": 47, "633 nm": 47, "650 nm": 47}, "permittivity_at_633_nm": {"ε1": 18, "ε2": 17}, "interband_ε2": {"0.5 eV": 6.2, "0.75 eV": 8.4, "1 eV": 8.8, "1.25 eV": 8.1, "1.5 eV": 8.2, "2 eV": 18, "3 eV": 20, "5 eV": 8.4}, "colour_CIELAB": {"L*": 74, "a*": 0, "b*": 0, "C*": 1}, "sunlight_absorbed_by_an_opaque_piece_percent": 56, "daylight_through_a_10_nm_film_percent": 23, "width_of_hyperbolic_range_eV": 0.0, "absorption_of_a_small_sphere_in_water_um2_per_um3": {"400 to 700 nm": 9.0, "700 to 1350 nm": 2.4}, "mean_interband_ε2_from_800_to_2500_nm": 8.2}, "ground_state": {"method": "r²SCAN", "program": "dft", "energy_above_hull_meV_per_atom": 0, "magnetic_order": "none"}, "notes_on_the_results": {"notes": ["The free electrons' plasma energy is 1.63 eV (1.8 across c and 1.1 along c). The plasmon is given for light polarised across c, where the crystal conducts best. That polarisation's ε₁ first rises through zero at 0.33 eV, but with an ε₂ of 11 that is too damped to count as a plasmon. The lowest zero that is sharp, or has little loss, is the plasmon at 13.06 eV.", "Up to 8 eV, the mean ε₂ of the transitions between bands has a local peak of 21 at 3.2 eV. For light polarised across c, the ε₂ of the transitions between bands is already over 1 at 0.3 eV, the lowest energy that is looked at, so no onset is given. A clear window, in which it stays under 1 just above the plasmon, is looked for only where the plasmon lies under 5 eV.", "The absorption of a small sphere of it in water has no strong, clear peak between 0.5 and 5 eV, but rises to 55 μm² per μm³ by 5 eV. The sphere's plasmon needs ε₁ near −3.5 and a small ε₂.", "From 3.36 eV to 4.99 eV, ε₁ is negative for one polarisation and positive for another. But to count as hyperbolic it has to be larger in size than ε₂ in both, and no such range is 0.05 eV wide. Within that stretch it comes nearest at 4.32 eV, where ε is −9.7 + 12i across c and 4.9 + 9.5i along c."]}, "run_times": {"this_property": ["r²SCAN single point with independent-particle optics (3 atoms, 972 k-points, 27 empty bands): 2.2 min on 4 vCPUs (AMD EPYC)."]}}